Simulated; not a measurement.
{"formula": "Ba2Ag2SbAs", "space_group": "P-6m2", "property": "band gap", "method": {"name": "HSE06, without phonons or spin–orbit coupling, but for the values that name the coupling", "program": "dft", "known_error": "In our tests on 80 compounds of Cu or Ag, HSE06 missed the measured gap by 0.35 eV on average, and was usually too narrow."}, "notes": ["The change that spin–orbit coupling makes to the gap is from HSE06 made self-consistent with it."], "caution": "Some of these results are doubtful; see the notes after them.", "values": {"band_gap_eV": 0.45, "gap_type": "direct", "valence_top_at": "Γ", "conduction_bottom_at": "Γ", "least_direct_gap_eV": 0.45, "band_gap_with_spin_orbit_eV": 0.3, "least_direct_gap_with_spin_orbit_eV": 0.3}, "structure": {"cell": {"a": 4.734, "c": 9.046}, "sites": [["Ba", "2g", 0, 0, 0.2408], ["Ag", "1c", "1/3", "2/3", 0], ["Ag", "1f", "2/3", "1/3", 0.5], ["Sb", "1d", "1/3", "2/3", 0.5], ["As", "1e", "2/3", "1/3", 0]], "relaxed_in": "r²SCAN+rVV10", "starting_structure": "a calculated one from the Open Quantum Materials Database"}, "ground_state": {"method": "r²SCAN+rVV10", "program": "dft", "energy_above_hull_meV_per_atom": 14, "band_gap_eV": 0.14, "band_gap_with_spin_orbit_eV": 0.0, "magnetic_order": "none"}, "notes_on_the_results": {"notes": ["In so narrow a gap the coupling may have inverted the bands, which this calculation doesn't check."]}, "run_times": {"this_property": ["HSE06 single point with band energies, 2 runs (6 atoms, 108 k-points): 18 s (bands at 3 k-points) and 30 s (bands at 2 k-points) on 16 vCPUs (AMD EPYC).", "HSE06+SOC single point (6 atoms, 108 k-points): 2.1 min on 16 vCPUs (AMD EPYC).", "HSE06+SOC single point with band energies, 2 runs (6 atoms, 108 k-points, bands at 3 k-points): 5.3 min each on 16 vCPUs (AMD EPYC).", "Together these used 3.6 vCPU-hours."]}}